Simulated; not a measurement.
{"formula": "La3AgGa", "space_group": "Cmcm", "property": "a calculation that gave no result", "of": {"calculation": "magnetocrystalline anisotropy", "settings": {"functional": "r2SCAN", "self-consistent": false}}, "method": {"name": "magnetocrystalline anisotropy, for the crystal as relaxed in r²SCAN", "program": "dft"}, "notes": ["The remaining notes are on the crystal's structure and ground state.", "r²SCAN can give a metal moments that are too large, or that the real one lacks, and can choose the wrong order."], "caution": "The crystal's structure or ground state is in some doubt; see the notes after the results.", "structure": {"cell": {"a": 5.444, "b": 20.122, "c": 5.424}, "sites": [["La", "4c", 0, 0.0651, 0.25], ["La", "4c", 0, 0.2494, 0.25], ["La", "4c", 0, 0.4321, 0.25], ["Ag", "4c", 0, 0.6529, 0.25], ["Ga", "4c", 0, 0.845, 0.25]], "relaxed_in": "r²SCAN", "starting_structure": "a calculated one from the Alexandria database"}, "ground_state": {"method": "r²SCAN", "program": "dft", "energy_above_hull_meV_per_atom": 45, "magnetic_order": "ferromagnetic", "kind_of_order_is_decided_in_this_method": false}, "notes_on_the_results": {"notes": ["The anisotropy is not settled, since the spins' response to spin–orbit coupling could not be solved.", "The remaining notes are on the crystal's structure and ground state.", "The magnetic order is undecided, since the lowest states are too close to rank with confidence."]}, "run_times": {"this_calculation": ["r²SCAN single point with force-theorem magnetic anisotropy, stopped by an error (10 atoms, 189 k-points, spin-polarised): 73 s on 16 vCPUs (AMD EPYC)."]}}